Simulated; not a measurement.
{"formula": "C4H7O3N", "space_group": "Pc", "property": "refractive index and optical absorption", "method": {"name": "r²SCAN+rVV10 by independent particles, moved to HSE06's gap, without excitons, local fields, phonons or spin–orbit coupling", "program": "dft", "known_error": "In our tests on three crystals of molecules or rare-gas atoms the refractive index was 6 to 9% too high, partly because their relaxed cells are denser than the measured ones."}, "notes": ["Local fields, which are strong in a molecule or a molecular ion, would lower the index most along its bonds, and can halve the birefringence, though they hardly changed a carbonate's.", "The onsets rest on HSE06's gap, which is too narrow in such crystals, and leave out excitons, which lower a real edge and so take back much of that error, or reverse it. In our two tests, that gap lay 0.3 and 0.4 eV above the measured edge of absorption.", "Coordinates of k are in the reciprocal axes of the conventional cell.", "The remaining notes are on the crystal's structure and ground state.", "In a crystal of molecules, the gap in r²SCAN+rVV10 was typically 35 to 45% narrower than by G₀W₀ in our tests."], "values": {"refractive_index_at_long_wavelengths": 1.55, "electronic_permittivity": 2.42, "refractive_index_at_589_nm": 1.57, "refractive_index_at_589_nm_by_polarisation": {"at 21° from a": 1.51, "along b": 1.54, "at 22° from c": 1.65}, "birefringence_at_long_wavelengths": 0.124, "birefringence_at_589_nm": 0.132, "abbe_number": 60, "onset_of_direct_absorption_at_1_per_μm_eV": 6.84, "onset_above_band_gap_eV": 0.14, "onset_of_direct_absorption_at_10_per_μm_eV": 7.08, "direct_absorption_at_589_nm_per_μm": 0, "efficiency_of_an_ideal_solar_cell_0.5_μm_thick_by_direct_absorption_percent": 0.0}, "structure": {"cell": {"a": 5.614, "b": 5.093, "c": 9.386, "beta": 91.35}, "sites": [["C", "2a", 0, 0.0358, 0], ["C", "2a", 0.1787, 0.1785, 0.4769], ["C", "2a", 0.3482, 0.2265, 0.6021], ["C", "2a", 0.5084, 0.4552, 0.5728], ["H", "2a", 0.0796, 0.3585, 0.4518], ["H", "2a", 0.2524, 0.2734, 0.6993], ["H", "2a", 0.2772, 0.1329, 0.3809], ["H", "2a", 0.457, 0.0536, 0.6264], ["H", "2a", 0.7349, 0.236, 0.8978], ["H", "2a", 0.7976, 0.3715, 0.1373], ["H", "2a", 0.9115, 0.0387, 0.7881], ["O", "2a", 0.4654, 0.3831, 0.9793], ["O", "2a", 0.6987, 0.4653, 0.6581], ["O", "2a", 0.9674, 0.132, 0.1212], ["N", "2a", 0.876, 0.1131, 0.886]], "relaxed_in": "r²SCAN+rVV10", "starting_structure": "a measured one from the Crystallography Open Database"}, "ground_state": {"method": "r²SCAN+rVV10", "program": "dft", "energy_above_hull_meV_per_atom": 105, "magnetic_order": "none"}, "notes_on_the_results": {"notes": ["Every transition is moved up by 1.32 eV, which makes the least direct gap 6.84 eV, as in HSE06. The band gap in HSE06 is 6.70 eV, and without phonons nothing is absorbed between the two.", "The transition across r²SCAN+rVV10's least direct gap, at a point near k = (0.2, 0.47, −0.03), is weak: its Kane energy 2|p|²/m is 0.05 eV, as a mean over polarisations. That is summed over the 2 transitions within about 0.03 eV of the lowest. The first transition at that point whose mean Kane energy is 1 eV or more lies 0.98 eV higher.", "Some polarisation reaches 1 per μm at 6.84 eV, and at 6.99 eV all of them do, a spread of 0.15 eV. The first polarisation lies at 14° from c and the last at 14° from a, 89° apart.", "Up to 14 eV, the mean ε₂, smoothed by 0.1 eV, has peaks of 2.0 at 7.8 eV, 1.9 at 8.6 eV, 2.2 at 9.5 eV and 1.4 at 10.3 eV."]}, "run_times": {"this_property": ["HSE06 single point with band energies (30 atoms, 24 k-points, bands at 7 k-points): 22 s on 16 vCPUs (AMD EPYC).", "r²SCAN+rVV10 single point with independent-particle optics (30 atoms, 64 k-points, 119 bands, k·p interpolation between the k-points): 21 s on 16 vCPUs (AMD EPYC).", "r²SCAN+rVV10 single point with independent-particle optics (30 atoms, 64 k-points, 1 k-point for the optics, 51 empty bands): 16 s on 16 vCPUs (AMD EPYC).", "Together these used 16 vCPU-minutes."]}}